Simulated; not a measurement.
{"material": "amorphous SiO₂/largely crystalline HfO₂ with an oxide layer of 75% Nb and 25% Ge", "family": "dipole layers between amorphous silica and largely crystalline hafnia", "design": {"dopant": "Ge", "codopant": "Nb", "share": 75}, "added_cations_1e14_per_cm2": {"Ge": 1.81, "Nb": 5.44}, "method": "Learned potentials made this structure. NEP89 quenched the two films, and PET-MAD relaxed them, and then, with every mass set to 25 u, melted the middle of the stack at 5000 K, held it at 3200 K for 4.5 ps, cooled it to 1400 K in 9 ps and then to 100 K, and relaxed it. r²SCAN at 500 eV (PAW, Γ point, dipole correction) then relaxed it for up to 12 steps, towards 0.12 eV/Å. Atoms tagged 0 stayed where the potentials put them, and those tagged 2 moved as one body. The undoped stacks' and crystalline oxides' values were calculated beforehand in the DFT code, with the same PAW files. A threshold shift is the vacuum step of a blank, which is the same stack with a layer of HfO₂, less this stack's.", "check_against_measurements": "This method missed its check: for six elements, differences between mean shifts were 0.32 V off, where 0.25 was allowed and predicting no change gives 0.44. That supports a large change's direction, and not its size. The other quantities are unchecked. No measured shift was compared for Ge. No measured shift was compared for Nb.", "limits": "There is no silicon channel, gate metal or fixed charge, and the layer was put at the interface by hand. The potentials have no explicit long-range electrostatics. PET-MAD's energies favour large dipoles more than r²SCAN's do, so it probably exaggerates differences between layers. The slab's free faces can set its gap. The melt's height is fixed by an assumed volume for each oxide, which the added thickness mostly repeats.", "note": "This is one small glass. Its step scatters from glass to glass by 0.6 to 1.2 V, depending on the layer, so only the mean of many is a prediction. A state's shares are as the DFT code divides it among the atoms, and another division would give other shares.", "zero_of_the_shifts": "The blank only adds HfO₂ to HfO₂, which should shift nothing, yet its vacuum step lies 0.26 ± 0.05 V from that of the stack with no layer, for an unknown cause. So the zero of these shifts is unsure by about that much, and those from the blank were mostly more negative than the measured ones. This layer's mean shift is negative from the blank and positive from the stack with no layer, so the calculation doesn't show which way it moves a threshold.", "threshold_shift_of_all_cells_V": {"mean": -0.16, "standard_error": 0.061, "cells": 126, "mean_from_the_stack_with_no_layer": 0.1}, "r2SCAN": {"vacuum_step_hafnia_less_silica_eV": -1.311, "slab_gap_eV": 3.469, "highest_filled_state_shares": {"O": 0.95, "Si": 0.0, "Hf": 0.05, "Ge": 0.0, "Nb": 0.0}, "lowest_empty_state_shares": {"O": 0.32, "Si": 0.0, "Hf": 0.07, "Ge": 0.0, "Nb": 0.61}, "threshold_shift_V": -0.107, "largest_force_left_eV_per_angstrom": 0.048, "dopants": {"Ge": {"effective_coordination_number": 4.05, "oxygen_bond_angstrom": 1.768, "share_of_its_oxygens_on_Si": 0.75, "share_of_its_oxygens_on_Hf": 0.25}, "Nb": {"effective_coordination_number": 4.65, "oxygen_bond_angstrom": 1.909, "share_of_its_oxygens_on_Si": 0.41, "share_of_its_oxygens_on_Hf": 0.52}}, "Si_O_Si_bridges": 38, "oxygens_on_one_Si": 20, "O_O_bonds": 0}, "structure_from_the_learned_potentials": {"cell_angstrom": [10.5, 10.5, 30.0], "elements": "O O O O O O Si O O O O O Si Si O O Si O O Si O O Si Si O O O Si O Si Si O O O O O Si O O O Si O O Si Si Si O Si Si Si Si Si O O Si Si O O O O O Si O O Si O O O O O O O Hf O Hf Hf O Hf Hf Hf O Hf O O O O O O O Hf Hf O Hf Hf O O O O Hf O O O Hf O O O O Hf O O O O O Hf O O O Hf Hf Hf O Hf O O O Hf Hf O O O O O O O O O O Hf Hf O O O Hf O O O O Ge O O O O Nb O O O O O O Nb O O O O Nb Nb O O Ge Nb Nb", "tags": "110111010000111101000011111101010110011010100010111110011111100110000001211121212222122121212111212211212112111221112111122221221122122221211122111111111111111111111111111", "positions_angstrom": [[6.704, 3.948, 11.262], [10.463, 4.5, 13.819], [5.738, 10.232, 6.477], [7.644, 9.189, 15.823], [2.495, 6.983, 15.053], [5.015, 2.318, 9.931], [6.43, 6.566, 7.706], [9.963, 7.189, 13.979], [1.25, 0.537, 7.59], [0.655, 1.933, 5.47], [3.642, 8.702, 6.916], [6.142, 5.999, 9.227], [4.1, 3.493, 14.088], [4.928, 6.533, 10.22], [10.052, 1.369, 9.29], [4.435, 0.104, 16.322], [0.728, 7.141, 8.107], [2.309, 1.968, 9.549], [9.621, 7.134, 5.56], [8.644, 1.46, 8.445], [10.139, 5.967, 7.864], [3.02, 0.403, 5.798], [2.559, 5.115, 11.785], [0.192, 3.546, 12.5], [7.685, 8.413, 12.936], [7.184, 0.94, 14.451], [9.773, 7.563, 11.476], [8.851, 7.291, 12.783], [0.461, 9.756, 5.365], [8.197, 0.21, 15.51], [0.999, 1.764, 8.627], [3.158, 4.272, 13.043], [2.16, 6.698, 7.454], [1.766, 6.525, 12.036], [6.754, 1.421, 11.786], [4.944, 6.432, 6.991], [1.363, 0.512, 5.974], [7.624, 2.336, 9.379], [6.746, 6.112, 16.079], [7.773, 0.113, 8.219], [3.79, 1.277, 9.669], [8.379, 9.39, 6.048], [1.588, 0.798, 16.529], [7.14, 9.61, 7.105], [4.124, 10.233, 6.855], [3.674, 7.267, 7.626], [3.867, 5.412, 10.842], [10.28, 2.947, 6.455], [0.86, 7.611, 11.215], [0.639, 8.491, 17.674], [6.105, 1.057, 13.238], [6.524, 2.483, 10.555], [8.087, 5.881, 12.525], [0.056, 8.493, 7.511], [9.87, 8.713, 6.058], [10.275, 4.25, 15.424], [9.207, 3.523, 11.843], [1.053, 7.359, 9.652], [7.383, 3.78, 13.821], [2.21, 8.76, 17.381], [5.388, 10.086, 13.042], [9.252, 5.818, 6.508], [8.962, 2.128, 6.993], [5.726, 7.434, 11.297], [7.862, 4.305, 12.348], [9.746, 4.379, 5.864], [3.961, 7.389, 9.221], [6.796, 8.162, 7.769], [7.65, 5.815, 6.913], [4.055, 0.388, 8.348], [0.745, 3.134, 7.77], [3.694, 0.337, 10.977], [5.197, 6.691, 23.105], [0.358, 2.786, 15.689], [5.447, 0.406, 19.38], [5.18, 5.759, 19.241], [5.196, 2.807, 24.578], [7.08, 8.42, 20.551], [3.446, 4.103, 24.208], [4.05, 3.326, 17.139], [1.697, 2.807, 24.581], [6.948, 9.354, 24.206], [10.447, 0.324, 22.82], [6.946, 2.853, 22.624], [5.031, 4.151, 20.425], [5.199, 8.059, 24.576], [5.196, 10.499, 24.63], [0.55, 7.282, 18.814], [3.445, 2.852, 22.623], [8.626, 5.739, 19.181], [3.447, 9.353, 24.206], [8.762, 9.59, 20.535], [6.944, 4.103, 24.208], [10.395, 3.046, 20.511], [5.085, 1.676, 20.94], [3.89, 1.728, 18.526], [3.447, 0.325, 22.816], [8.688, 4.258, 20.716], [8.695, 6.689, 23.106], [10.45, 8.104, 22.62], [1.764, 9.395, 20.683], [8.716, 1.748, 20.97], [10.447, 9.351, 24.207], [1.684, 1.795, 20.951], [3.448, 5.576, 22.819], [0.092, 8.252, 16.194], [3.735, 8.306, 12.603], [1.696, 6.689, 23.104], [3.317, 6.745, 19.202], [0.545, 5.492, 16.11], [10.222, 1.983, 18.891], [8.697, 8.058, 24.577], [8.696, 10.5, 24.635], [6.998, 3.153, 20.491], [2.216, 0.099, 13.991], [9.691, 0.218, 14.76], [10.448, 2.851, 22.626], [8.843, 0.628, 18.917], [0.053, 8.514, 20.523], [3.303, 2.857, 20.475], [6.989, 4.587, 18.905], [5.198, 1.44, 23.106], [3.448, 8.102, 22.621], [1.696, 5.249, 24.631], [5.196, 5.249, 24.633], [4.418, 6.62, 15.604], [1.697, 1.439, 23.108], [8.698, 2.808, 24.581], [8.777, 6.993, 20.807], [1.729, 4.324, 20.924], [8.693, 5.249, 24.634], [6.945, 5.575, 22.818], [1.595, 6.878, 21.014], [6.95, 8.104, 22.62], [1.696, 8.057, 24.575], [6.949, 0.327, 22.818], [1.698, 10.498, 24.634], [3.477, 8.372, 20.535], [10.446, 4.103, 24.21], [3.842, 9.72, 19.018], [5.163, 6.946, 20.988], [10.496, 4.799, 19.055], [8.699, 1.44, 23.109], [10.444, 5.575, 22.82], [6.948, 9.534, 18.605], [1.365, 9.115, 11.607], [10.323, 9.597, 18.539], [5.871, 8.328, 12.814], [3.22, 2.998, 15.382], [5.46, 7.46, 14.234], [4.485, 5.266, 17.3], [8.632, 7.037, 17.583], [7.067, 8.001, 17.161], [0.674, 2.114, 13.092], [5.014, 4.71, 14.707], [2.807, 4.058, 18.749], [8.776, 4.232, 16.061], [4.946, 2.206, 13.536], [5.982, 3.09, 16.611], [6.939, 4.341, 15.599], [5.176, 7.857, 17.014], [6.747, 7.057, 19.077], [8.438, 0.864, 16.941], [5.405, 9.514, 20.848], [3.061, 10.471, 17.367], [1.701, 5.578, 19.519], [7.0, 1.699, 19.097], [1.273, 4.139, 11.421], [0.741, 6.986, 15.174], [0.796, 1.161, 14.8], [2.927, 9.832, 12.39]]}, "structure_after_r2SCAN": {"cell_angstrom": [10.5, 10.5, 30.0], "elements": "O O O O O O Si O O O O O Si Si O O Si O O Si O O Si Si O O O Si O Si Si O O O O O Si O O O Si O O Si Si Si O Si Si Si Si Si O O Si Si O O O O O Si O O Si O O O O O O O Hf O Hf Hf O Hf Hf Hf O Hf O O O O O O O Hf Hf O Hf Hf O O O O Hf O O O Hf O O O O Hf O O O O O Hf O O O Hf Hf Hf O Hf O O O Hf Hf O O O O O O O O O O Hf Hf O O O Hf O O O O Ge O O O O Nb O O O O O O Nb O O O O Nb Nb O O Ge Nb Nb", "tags": "110111010000111101000011111101010110011010100010111110011111100110000001211121212222122121212111212211212112111221112111122221221122122221211122111111111111111111111111111", "positions_angstrom": [[6.71, 3.916, 11.242], [10.5, 4.412, 13.761], [5.738, 10.232, 6.477], [7.672, 9.084, 15.737], [2.556, 6.854, 14.992], [5.002, 2.292, 9.953], [6.43, 6.566, 7.706], [10.027, 7.1, 13.907], [1.25, 0.537, 7.59], [0.655, 1.933, 5.47], [3.642, 8.702, 6.916], [6.142, 5.999, 9.227], [4.158, 3.422, 13.998], [4.928, 6.523, 10.21], [10.051, 1.368, 9.29], [4.49, -0.054, 16.245], [0.728, 7.141, 8.107], [2.309, 1.952, 9.55], [9.621, 7.134, 5.56], [8.644, 1.46, 8.445], [10.139, 5.967, 7.864], [3.02, 0.403, 5.798], [2.577, 5.051, 11.735], [0.218, 3.467, 12.435], [7.739, 8.354, 12.902], [7.227, 0.856, 14.382], [9.786, 7.477, 11.42], [8.887, 7.216, 12.74], [0.461, 9.756, 5.365], [8.234, 0.1, 15.43], [0.999, 1.764, 8.627], [3.191, 4.187, 12.97], [2.16, 6.698, 7.454], [1.775, 6.45, 12.008], [6.808, 1.372, 11.723], [4.944, 6.432, 6.991], [1.363, 0.512, 5.974], [7.612, 2.352, 9.339], [6.797, 5.99, 16.023], [7.773, 0.113, 8.219], [3.783, 1.25, 9.677], [8.379, 9.39, 6.048], [1.638, 0.707, 16.468], [7.14, 9.61, 7.105], [4.124, 10.233, 6.855], [3.674, 7.267, 7.626], [3.882, 5.384, 10.805], [10.28, 2.947, 6.455], [0.876, 7.554, 11.203], [0.677, 8.376, 17.588], [6.156, 0.987, 13.165], [6.525, 2.458, 10.528], [8.105, 5.815, 12.518], [0.056, 8.493, 7.511], [9.87, 8.713, 6.058], [10.325, 4.15, 15.364], [9.241, 3.483, 11.76], [1.088, 7.352, 9.64], [7.454, 3.668, 13.764], [2.252, 8.62, 17.294], [5.439, 10.022, 12.964], [9.252, 5.818, 6.508], [8.962, 2.128, 6.993], [5.738, 7.406, 11.29], [7.899, 4.242, 12.301], [9.746, 4.379, 5.864], [3.961, 7.389, 9.221], [6.796, 8.162, 7.769], [7.65, 5.815, 6.913], [4.055, 0.388, 8.348], [0.745, 3.134, 7.77], [3.69, 0.266, 10.949], [5.23, 6.584, 23.006], [0.43, 2.695, 15.631], [5.475, 0.283, 19.284], [5.227, 5.666, 19.119], [5.229, 2.7, 24.48], [7.12, 8.307, 20.462], [3.479, 3.996, 24.11], [4.062, 3.189, 17.055], [1.73, 2.701, 24.482], [6.981, 9.247, 24.107], [10.48, 0.217, 22.721], [6.979, 2.746, 22.525], [5.054, 4.047, 20.28], [5.232, 7.952, 24.477], [5.229, 10.393, 24.532], [0.591, 7.162, 18.717], [3.478, 2.746, 22.525], [8.661, 5.615, 19.109], [3.48, 9.247, 24.107], [8.788, 9.481, 20.442], [6.977, 3.996, 24.11], [10.43, 2.939, 20.411], [5.121, 1.569, 20.842], [3.938, 1.61, 18.426], [3.48, 0.218, 22.718], [8.706, 4.148, 20.63], [8.728, 6.583, 23.008], [10.483, 7.997, 22.521], [1.788, 9.274, 20.616], [8.755, 1.642, 20.867], [10.48, 9.244, 24.108], [1.718, 1.69, 20.848], [3.481, 5.469, 22.72], [0.136, 8.153, 16.103], [3.746, 8.223, 12.628], [1.729, 6.582, 23.005], [3.344, 6.618, 19.107], [0.592, 5.397, 16.044], [10.26, 1.877, 18.793], [8.73, 7.952, 24.478], [8.729, 10.393, 24.536], [7.019, 3.038, 20.384], [2.273, 0.038, 13.964], [9.728, 0.105, 14.69], [10.48, 2.744, 22.528], [8.883, 0.524, 18.831], [0.084, 8.4, 20.434], [3.331, 2.742, 20.37], [7.032, 4.466, 18.798], [5.231, 1.333, 23.007], [3.481, 7.996, 22.523], [1.729, 5.142, 24.533], [5.229, 5.142, 24.534], [4.479, 6.51, 15.553], [1.729, 1.333, 23.009], [8.731, 2.702, 24.482], [8.822, 6.883, 20.726], [1.786, 4.227, 20.85], [8.726, 5.142, 24.536], [6.978, 5.469, 22.72], [1.621, 6.762, 20.917], [6.983, 7.997, 22.522], [1.729, 7.951, 24.476], [6.982, 0.221, 22.719], [1.73, 10.392, 24.535], [3.503, 8.257, 20.44], [10.478, 3.996, 24.111], [3.84, 9.627, 18.954], [5.195, 6.835, 20.877], [10.526, 4.676, 18.987], [8.732, 1.334, 23.01], [10.477, 5.469, 22.722], [6.981, 9.406, 18.517], [1.373, 9.049, 11.632], [10.369, 9.488, 18.447], [5.937, 8.277, 12.804], [3.271, 2.914, 15.278], [5.528, 7.442, 14.244], [4.504, 5.118, 17.203], [8.691, 6.945, 17.504], [7.125, 7.879, 17.079], [0.671, 2.023, 13.024], [5.089, 4.636, 14.591], [2.805, 3.926, 18.642], [8.828, 4.115, 16.005], [4.994, 2.131, 13.451], [5.991, 2.963, 16.503], [6.989, 4.215, 15.536], [5.224, 7.674, 17.033], [6.826, 6.926, 19.004], [8.461, 0.759, 16.86], [5.441, 9.4, 20.75], [3.1, 10.334, 17.268], [1.738, 5.459, 19.426], [7.033, 1.572, 19.015], [1.304, 4.065, 11.363], [0.802, 6.883, 15.099], [0.825, 1.07, 14.732], [2.957, 9.749, 12.372]]}, "run_times": ["melt and quench of 2 cells with the learned potential PET-MAD, 64 runs (171 atoms): 3,231 to 6,951 s each on 4 vCPUs (AMD EPYC).", "r²SCAN relaxation, 127 runs (171 atoms): 97 to 907 s each on 16 vCPUs (AMD EPYC, Intel Xeon).", "HSE06 single point, 4 runs (171 atoms): 388 to 1,281 s each on 16 vCPUs (AMD EPYC, Intel Xeon)."]}